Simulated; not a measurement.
{"kind": "the pinning of a ferroelectric domain wall by a point defect", "material": "HfO₂", "phase": "the polar orthorhombic phase (Pca2₁), with its long axis a, its polar and spacer layers of oxygen stacked along b, and its polar axis c. Its non-polar parent is taken as the cubic fluorite", "condition": "a bulk crystal strained across its polar axis, by +1% in both directions, with c relaxed, as in a film", "wall": "180° wall on (010), with the tetragonal pattern kept and the polar layers in register", "domains": "B is A under the operation (−a,b,−c) about a cation's site of the cubic fluorite. The tetragonal pattern is the oxygen columns' alternating shift along a.", "route": "As the wall moves, each oxygen stays within its own tetrahedron of cations.", "defect": "La in place of Hf, with a charge of −1", "site": "at (0, 0, 0) of the non-polar parent's cell", "method": "Plane-wave PAW DFT at 0 K, with no applied field and no zero-point energy, in our DFT code, whose builds are named with the runs below. The main method is r²SCAN+rVV10, on whose forces the structures were relaxed. The periodic cell has 216 sites and two walls, and is 46 Å long. Its vectors are held at the clean cell's, midway through a step. The defect repeats every 7.3 Å along the wall, one to 53 Å², and every energy is for that area. A uniform background balances its charge, with no correction. Its images make a charged sheet, whose field can attract a wall that is more polarisable than a domain. One wall was put at 4 places, 5.1 Å apart. At each, the defect began on its own site, wherever the switching had carried that, and its diffusion wasn't searched. Deep in a domain the defect lies 14.0 Å or more from either wall. Each time DFT relaxed it, the learned potential PET-MAD then relaxed 11 shaken copies, and DFT tried the lowest other forms that it found, and those from the wall's other places, if any. PET-MAD also relaxed up to 10 starts each time with one nearby oxygen moved by about 1 Å. DFT tried up to three low forms from those, and any like forms from the other places, short of a hop, which lowered none of the structures. A wall's stated distance leaves out any slide or lean of under a fifth of a step. At its lowest place, the host's moves and any empty site count from a clean cell whose wall lies only about there, which can shift them by 0.1 Å or more. A climbing elastic band joins each place to the next. It began on the clean wall's path, and on another too where PET-MAD found a lower one from other orders of the moving rows. The values in r²SCAN, PBEsol, LDA and HSE06 are single points on the main method's structures, stretched to each one's own lattice, which tend to agree better than separate relaxations would. At this wall the LDA can favour the form halfway through a step, where it usually has no point. So its barriers, which count from a band's ends, can lie far under its highest climbs, as they did by 21 to 69% in three alloys that are rich in Zr. Our DFT code's energies are on a shifted 2×2×1 k-mesh, at a cutoff of 540 eV (510 in HSE06). Its search for lower electronic states was on for each of those points, which were closed shells, without spin.", "numerical_checks": "For 55 cases in AlN, GaN and ZnO, a cell of 1.5 or 2 times the area, with longer columns, changed 54 bindings by 0.012 eV on average (7% of their mean size, and 0.15 eV at most, though some under 0.04 eV rose by half or more), and one by 0.22 eV, or 46% (GaN's N vacancy with a charge of +3, which took another form in the wider cell). But the barrier through the defect, less the clean wall's, fell in 46 of the 47 that have one, on average by about 100% of its mean size, and in nine enough to change its sign. For three defects in PbTiO₃, at 2.25 times the area, those two changes were 27% and 87%. For six at HfO₂'s Pbca wall, at twice the area, they were 7% and 104%, and for a charged vacancy the second changed sign. At another of HfO₂'s (010) walls three bindings fell by 8 to 38%, most for a charged vacancy that had held the wall partway through a step. So barriers, and such bindings, hold only for the cell that is named. Other walls of fluorites, and the niobates, hadn't been compared so. In 16 cases VASP's bindings on the same structures differed by 4% on average. Three times as many shaken copies changed none of 15 defects in AlN, HfO₂ and PbTiO₃ by over 1 meV, but shakes can miss a lower form altogether. Only fluorites can have had such starts, and the method says if they did. ", "series": ["The 180° wall on (010), with the tetragonal pattern kept and the polar layers in register, moving so that each oxygen stays within its own tetrahedron of cations, in HfO₂, a bulk crystal strained across its polar axis, by +1% in both directions, with c relaxed, as in a film, with a defect at (0, 0, 0) of the non-polar parent's cell, in a supercell of 216 sites, changing the defect", "The 180° wall on (010), with the tetragonal pattern kept and the polar layers in register, moving so that each oxygen stays within its own tetrahedron of cations, in HfO₂, with La in place of Hf, with a charge of −1, at (0, 0, 0) of the non-polar parent's cell, changing the biaxial strain"], "lab_check": "No measured wall energy, barrier or binding energy was found for HfO₂ or ZrO₂, so these values are unchecked. Of the first twelve 180° walls calculated in Hf₀.₅Zr₀.₅O₂, the main method's lowest is the one that is locally Pbca, which is the one that has been imaged (PMC8814215). That is a weak test, since earlier calculations agree. A preprint's line scans find more La at two of HfO₂'s walls than in the domains (arXiv:2603.15041), and our mark, set beforehand, was that La paired with a vacancy binds by over 0.05 eV at more than half of the walls. It does so at four of the six that were calculated, one of them by only 0.07 eV, and the other two give no binding, since the vacancy hops. That too is weak, as it tests only a sign, and our rule for telling a hop was settled after those runs.", "frame": "The wall lies in the xy plane, with the domain A above it and B below, and a step moves it upwards, so that B grows. From the non-polar parent, A's cations are shifted against its anions towards +x, and B's towards −x, and at a 90° wall both towards +z as well. A row is a line of atoms along x.", "meanings": "The binding energy is how far the lowest of the wall's places lies below the defect deep in the domain that it prefers. It's about zero or negative for a defect that repels the wall. The highest climb is the largest rise from any place to a later one as the wall passes, where steps beyond those calculated are taken to have the clean barrier.", "binding_energy_eV": {"r²SCAN+rVV10": 0.246, "r²SCAN": 0.214, "PBEsol": 0.221, "LDA": 0.271, "HSE06": 0.187}, "energy_deep_in_B_less_that_deep_in_A_eV": {"r²SCAN+rVV10": 0.0, "r²SCAN": 0.001, "PBEsol": 0.0, "LDA": 0.0, "HSE06": 0.001}, "clean_wall's_barrier_eV": {"r²SCAN+rVV10": 0.315, "r²SCAN": 0.33, "PBEsol": 0.288, "LDA": 0.255, "HSE06": 0.318}, "barrier_of_the_step_through_the_defect_upwards_and_downwards_eV": {"r²SCAN+rVV10": [0.226, 0.452], "r²SCAN": [0.292, 0.398], "PBEsol": [0.206, 0.363], "LDA": [0.078, 0.402], "HSE06": [0.289, 0.338]}, "highest_climb_to_pass_the_defect_upwards_and_downwards_eV": {"r²SCAN+rVV10": [0.561, 0.585], "r²SCAN": [0.545, 0.544], "PBEsol": [0.51, 0.539], "LDA": [0.527, 0.642], "HSE06": [0.506, 0.505]}, "agreement": "The methods agree on the sign of the defect's binding energy to the wall, and span 31% of the largest value. The methods disagree on the sign of the barrier of the step through the defect, as the mean of its two directions, less the clean wall's, and span 162% of the largest value. The methods agree on the sign of the highest climb to pass the defect, in the harder direction, less the clean wall's barrier, and span 51% of the largest value.", "as_the_wall_passes": {"states": ["defect deep in A", "wall 8.9 Å below the defect", "top of band 1", "wall 3.8 Å below the defect", "top of band 2", "wall 1.3 Å above the defect", "top of band 3", "wall 6.3 Å above the defect", "defect deep in B"], "energies_eV": {"r²SCAN+rVV10": [0.0, 0.019, 0.34, -0.019, 0.207, -0.246, 0.069, -0.064, 0.0], "r²SCAN": [0.0, 0.016, 0.291, -0.107, 0.185, -0.214, 0.086, -0.059, 0.001], "PBEsol": [0.0, 0.015, 0.318, -0.064, 0.142, -0.221, 0.063, -0.063, 0.0], "LDA": [0.0, 0.018, 0.371, 0.052, 0.131, -0.272, 0.016, -0.076, 0.0], "HSE06": [0.0, 0.013, 0.267, -0.139, 0.151, -0.187, 0.089, -0.056, 0.001]}}, "in_r²SCAN+rVV10": {"clean_wall_energy_mJ_per_m2": 370, "single_domain": {"lattice_Å": {"a": 5.284, "b": 5.068, "c": 5.013}, "tensile_stress_GPa": {"a": 4.7, "b": 4.8, "c": 0.0}, "change_of_polarisation_as_the_wall_passes_by_Berry_phases_µC_per_cm2": 101.3}, "deep_in_A": {"La in place of Hf": {"distances_to_the_nearest_counter_ions_Å": [2.24, 2.32, 2.39, 2.4, 2.43, 2.45, 2.48, 3.02], "Bader_charge": 2.14}, "furthest_move_of_a_host_atom": "O, by 0.35 Å"}, "deep_in_B": {"La in place of Hf": {"distances_to_the_nearest_counter_ions_Å": [2.24, 2.32, 2.39, 2.4, 2.43, 2.45, 2.48, 3.02], "Bader_charge": 2.14}, "furthest_move_of_a_host_atom": "O, by 0.35 Å"}, "at_the_lowest_of_the_wall's_places": {"La in place of Hf": {"distances_to_the_nearest_counter_ions_Å": [2.24, 2.33, 2.38, 2.39, 2.49, 2.56, 2.56, 2.75], "Bader_charge": 2.15}, "furthest_move_of_a_host_atom": "O, by 0.41 Å"}}, "from_the_last_filled_level_to_the_first_empty_one_on_the_k-mesh_deep_in_A_deep_in_B_and_at_the_lowest_place_eV": {"about": "The charged sheet bends the bands across this cell, which can narrow these by 1 eV or more, and in a squat cell its images can widen them. So they're neither the crystal's gap nor a lone defect's level.", "r²SCAN+rVV10": [4.72, 4.72, 4.34], "HSE06": [5.79, 5.8, 5.42], "with_the_walls_and_no_defect": {"r²SCAN+rVV10": 4.83, "HSE06": 5.97}}, "structure_in_r²SCAN+rVV10": {"about": "The atoms within 3.9 Å of the defect at the lowest of the wall's places, in Å from it.", "atoms": ["La 0.000 0.000 0.000", "O -0.896 0.575 -1.969", "O -1.435 -1.235 1.352", "O 1.907 -0.983 -1.034", "O 1.254 1.278 1.588", "O 1.199 -1.672 1.397", "O -1.427 1.467 1.532", "O -0.900 -2.155 -1.042", "O 1.587 1.657 -1.518", "O -0.727 3.026 -0.882", "Hf 2.343 -0.193 2.568", "Hf -0.146 2.340 -2.695", "O -3.317 -0.878 -1.026", "Hf 2.404 0.019 -2.665", "Hf 2.442 -2.661 0.090", "Hf -0.243 -2.594 2.521", "Hf 2.454 2.671 0.090", "Hf -2.559 -2.613 0.090", "Hf -2.571 2.622 0.090", "Hf -2.682 -0.123 2.514", "O 0.591 -0.747 3.596", "Hf -0.137 2.714 2.564", "Hf -2.675 0.019 -2.710"]}, "run_times": ["r²SCAN+rVV10 relaxation of the unit cell in our DFT code, with starts or steps proposed by the learned potential PET-MAD, and its Berry phases, 2 runs (12 atoms): 72 to 73 s each on 8 vCPUs (AMD EPYC).", "r²SCAN+rVV10 relaxations and elastic bands of a clean wall in our DFT code, with starts or steps proposed by the learned potential PET-MAD and a rough term for long-range fields (108 atoms): 2,354 s on 16 vCPUs (AMD EPYC).", "r²SCAN+rVV10 single points in our DFT code, with a search for lower electronic states, 3 runs (108 to 216 atoms): 1,049 to 5,263 s each on 16 vCPUs (AMD EPYC 9755, Intel Xeon).", "r²SCAN+rVV10 relaxations and elastic bands of the clean wall in the defect's cell, in our DFT code, with starts or steps proposed by the learned potential PET-MAD (216 atoms): 4,756 s on 32 vCPUs (AMD EPYC).", "r²SCAN+rVV10 relaxations of the defect with the wall at one place, in our DFT code, with starts or steps proposed by the learned potential PET-MAD, 6 runs (216 atoms): 394 to 1,245 s each on 16 vCPUs (AMD EPYC, Intel Xeon).", "r²SCAN+rVV10 relaxations in our DFT code, where the defect's forms at the wall's places differed, from each other's (216 atoms): 1,562 s on 16 vCPUs (AMD EPYC).", "a search by the learned potential PET-MAD for forms of the defect with one anion moved far, and r²SCAN+rVV10 relaxations in our DFT code of any low ones, 6 runs: 97 to 180 s each on 16 vCPUs (AMD EPYC, Intel Xeon).", "r²SCAN+rVV10 elastic bands of one step of the wall, in our DFT code, with starts or steps proposed by the learned potential PET-MAD, 3 runs (216 atoms): 2,988 to 4,158 s each on 16 vCPUs (Intel Xeon).", "r²SCAN relaxation of the unit cell in our DFT code, with starts or steps proposed by the learned potential PET-MAD, and its Berry phases, 2 runs (12 atoms): 61 to 86 s each on 8 vCPUs (AMD EPYC).", "r²SCAN single points in our DFT code, with a search for lower electronic states, 2 runs (216 atoms): 2,198 to 2,904 s each on 16 vCPUs (Intel Xeon).", "PBEsol relaxation of the unit cell in our DFT code, with starts or steps proposed by the learned potential PET-MAD, and its Berry phases, 2 runs (12 atoms): 63 to 69 s each on 8 vCPUs (AMD EPYC).", "PBEsol single points in our DFT code, with a search for lower electronic states, 2 runs (216 atoms): 446 to 793 s each on 16 vCPUs (AMD EPYC, Intel Xeon).", "LDA relaxation of the unit cell in our DFT code, with starts or steps proposed by the learned potential PET-MAD, and its Berry phases, 2 runs (12 atoms): 55 to 124 s each on 8 vCPUs (AMD EPYC).", "LDA single points in our DFT code, with a search for lower electronic states, 2 runs (216 atoms): 592 to 944 s each on 16 vCPUs (Intel Xeon).", "HSE06 relaxation of the unit cell in our DFT code, with starts or steps proposed by the learned potential PET-MAD, 2 runs (12 atoms): 63 to 126 s each on 8 vCPUs (AMD EPYC).", "HSE06 single points in our DFT code, with a search for lower electronic states, 2 runs (216 atoms): 176 to 327 s each on one H100."]}